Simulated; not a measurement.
{"material": "amorphous SiO₂/largely crystalline HfO₂ with an oxide layer of 75% Na and 25% Li", "family": "dipole layers between amorphous silica and largely crystalline hafnia", "design": {"dopant": "Li", "codopant": "Na", "share": 75}, "added_cations_1e14_per_cm2": {"Li": 1.81, "Na": 5.44}, "method": "Learned potentials made this structure. NEP89 quenched the two films, and PET-MAD relaxed them, and then, with every mass set to 25 u, melted the middle of the stack at 5000 K, held it at 3200 K for 4.5 ps, cooled it to 1400 K in 9 ps and then to 100 K, and relaxed it. r²SCAN at 500 eV (PAW, Γ point, dipole correction) then relaxed it for up to 12 steps, towards 0.12 eV/Å. Atoms tagged 0 stayed where the potentials put them, and those tagged 2 moved as one body. The undoped stacks' and crystalline oxides' values were calculated beforehand in the DFT code, with the same PAW files. A threshold shift is the vacuum step of a blank, which is the same stack with a layer of HfO₂, less this stack's.", "check_against_measurements": "This method missed its check: for six elements, differences between mean shifts were 0.32 V off, where 0.25 was allowed and predicting no change gives 0.44. That supports a large change's direction, and not its size. The other quantities are unchecked. No measured shift was compared for Li. No measured shift was compared for Na.", "limits": "There is no silicon channel, gate metal or fixed charge, and the layer was put at the interface by hand. The potentials have no explicit long-range electrostatics. PET-MAD's energies favour large dipoles more than r²SCAN's do, so it probably exaggerates differences between layers. The slab's free faces can set its gap. The melt's height is fixed by an assumed volume for each oxide, which the added thickness mostly repeats.", "note": "This is one small glass. Its step scatters from glass to glass by 0.6 to 1.2 V, depending on the layer, so only the mean of many is a prediction. A state's shares are as the DFT code divides it among the atoms, and another division would give other shares.", "zero_of_the_shifts": "The blank only adds HfO₂ to HfO₂, which should shift nothing, yet its vacuum step lies 0.26 ± 0.05 V from that of the stack with no layer, for an unknown cause. So the zero of these shifts is unsure by about that much, and those from the blank were mostly more negative than the measured ones.", "threshold_shift_of_all_cells_V": {"mean": -1.454, "standard_error": 0.088, "cells": 125, "mean_from_the_stack_with_no_layer": -1.189}, "r2SCAN": {"vacuum_step_hafnia_less_silica_eV": 1.935, "slab_gap_eV": 2.409, "highest_filled_state_shares": {"O": 0.96, "Si": 0.0, "Hf": 0.04, "Na": 0.0, "Li": 0.0}, "lowest_empty_state_shares": {"O": 0.65, "Si": 0.28, "Hf": 0.0, "Na": 0.02, "Li": 0.06}, "threshold_shift_V": -2.99, "largest_force_left_eV_per_angstrom": 0.389, "dopants": {"Li": {"effective_coordination_number": 2.14, "oxygen_bond_angstrom": 1.942, "share_of_its_oxygens_on_Si": 1.0, "share_of_its_oxygens_on_Hf": 0.0}, "Na": {"effective_coordination_number": 4.34, "oxygen_bond_angstrom": 2.359, "share_of_its_oxygens_on_Si": 0.45, "share_of_its_oxygens_on_Hf": 0.68}}, "Si_O_Si_bridges": 44, "oxygens_on_one_Si": 8, "O_O_bonds": 0}, "structure_from_the_learned_potentials": {"cell_angstrom": [10.5, 10.5, 28.0], "elements": "O Si O O O Si Si Si Si O O Si O O Si O O Si O O O Si O O O O O Si Si Si O O O O O Si O Si O Si O O O Si Si O O O Si Si O O Si O Si O O O O O O Si O O Si O O O O O O Si Hf O O Hf O Hf O Hf O O Hf O Hf O O O O O Hf Hf Hf O O Hf O O O Hf O Hf O Hf O O O O Hf Hf Hf Hf O Hf O O O Hf O O O O O Hf O Hf O O O O Hf O O O O Hf O O O O O Hf O O Na Na Na O Li O O Na Li Na Na O", "tags": "000101101000011110101101111000110100010111000001100111101000011001010111222211211122221111112221221122221111221112222112212122111112211121222211111111111111", "positions_angstrom": [[9.705, 2.914, 5.27], [5.353, 4.503, 6.681], [2.316, 9.972, 5.795], [6.327, 3.197, 10.391], [0.91, 6.389, 7.611], [9.179, 5.738, 12.711], [9.444, 0.159, 11.431], [0.956, 6.766, 6.011], [2.476, 8.492, 10.774], [6.154, 0.969, 7.876], [7.594, 1.298, 5.708], [10.492, 2.656, 8.42], [0.578, 3.699, 7.325], [7.015, 8.092, 10.828], [4.963, 2.522, 10.993], [1.564, 7.466, 9.834], [2.325, 9.99, 10.042], [9.18, 1.547, 6.047], [5.614, 9.994, 9.85], [6.654, 5.392, 6.302], [1.456, 3.223, 11.45], [0.326, 8.332, 13.0], [1.204, 1.643, 8.798], [10.326, 6.864, 12.49], [6.129, 9.789, 12.566], [5.178, 1.631, 12.295], [9.739, 4.242, 12.366], [7.882, 5.614, 7.307], [3.874, 9.891, 6.331], [2.011, 6.292, 8.796], [8.192, 5.995, 11.394], [5.969, 5.838, 10.236], [5.508, 2.968, 6.164], [3.956, 8.044, 10.966], [10.183, 0.298, 5.697], [0.75, 9.684, 6.26], [4.953, 0.424, 5.629], [6.68, 6.597, 11.502], [9.308, 1.839, 7.645], [2.513, 4.443, 11.27], [10.224, 10.326, 10.056], [4.011, 3.746, 11.421], [0.666, 5.363, 5.188], [6.073, 1.426, 6.311], [3.725, 6.947, 6.494], [9.153, 5.271, 6.462], [5.13, 4.514, 8.302], [2.266, 4.982, 9.71], [10.343, 3.11, 11.405], [10.303, 4.247, 6.004], [4.221, 5.457, 6.036], [9.936, 3.277, 9.809], [1.078, 0.075, 9.235], [9.892, 1.637, 11.933], [6.321, 4.485, 9.418], [3.804, 10.355, 7.896], [5.914, 4.015, 14.398], [2.442, 7.147, 5.558], [4.506, 8.368, 6.256], [0.769, 9.697, 7.894], [0.193, 8.203, 5.794], [6.642, 9.665, 11.068], [7.9, 0.158, 10.936], [7.91, 7.113, 7.958], [4.909, 0.551, 8.845], [1.707, 8.714, 12.192], [7.689, 4.542, 8.528], [4.296, 1.737, 9.732], [3.37, 6.848, 8.09], [9.708, 9.484, 12.496], [8.365, 5.916, 14.057], [5.564, 0.554, 13.473], [0.832, 6.608, 22.373], [0.824, 2.606, 20.805], [0.832, 5.132, 20.989], [4.33, 1.354, 22.386], [4.528, 3.742, 16.98], [1.153, 10.293, 17.999], [2.582, 5.458, 22.805], [0.947, 2.935, 18.616], [2.552, 4.062, 19.242], [6.56, 1.132, 14.612], [6.08, 4.018, 21.279], [6.082, 0.206, 22.812], [0.828, 1.351, 22.385], [7.828, 10.385, 20.991], [6.657, 8.087, 15.463], [1.884, 0.366, 16.227], [0.634, 8.488, 14.52], [2.634, 6.523, 18.353], [4.015, 4.51, 13.921], [2.994, 2.038, 16.514], [7.831, 6.607, 22.376], [4.327, 7.855, 20.798], [0.83, 10.386, 20.984], [6.504, 6.146, 14.986], [2.579, 2.648, 22.76], [7.825, 2.608, 20.8], [4.456, 10.249, 14.324], [8.348, 0.685, 18.594], [6.083, 7.897, 22.753], [7.83, 1.356, 22.384], [4.331, 10.382, 20.997], [2.58, 4.016, 21.284], [4.355, 6.117, 14.974], [5.003, 1.273, 16.691], [3.257, 2.886, 14.65], [5.939, 9.254, 19.17], [6.08, 9.269, 21.281], [9.579, 9.272, 21.27], [6.187, 2.845, 16.131], [7.976, 4.581, 18.357], [7.586, 10.234, 17.104], [4.331, 6.602, 22.38], [2.574, 7.9, 22.751], [9.573, 2.652, 22.762], [7.826, 7.857, 20.791], [0.736, 7.112, 18.767], [2.447, 9.146, 19.166], [9.581, 5.463, 22.803], [4.33, 5.131, 20.99], [10.172, 1.28, 18.061], [9.581, 7.903, 22.741], [4.312, 8.25, 18.639], [4.327, 2.604, 20.8], [2.579, 9.268, 21.276], [1.537, 3.368, 16.819], [5.294, 6.616, 18.147], [9.421, 6.237, 18.406], [9.625, 3.753, 19.164], [5.782, 9.898, 16.083], [9.582, 0.208, 22.801], [6.08, 5.456, 22.804], [9.538, 9.582, 19.152], [4.226, 8.974, 16.801], [4.261, 4.971, 18.52], [2.576, 0.206, 22.804], [6.144, 4.339, 19.195], [7.83, 5.135, 20.988], [0.832, 7.857, 20.787], [6.077, 2.649, 22.755], [9.578, 4.02, 21.284], [0.652, 8.386, 17.323], [7.618, 2.573, 17.596], [2.111, 10.355, 14.133], [9.283, 8.61, 15.83], [4.328, 8.038, 13.252], [2.309, 1.423, 18.486], [8.506, 7.17, 9.802], [5.944, 6.488, 12.876], [2.631, 5.389, 12.544], [5.212, 7.758, 9.17], [8.999, 8.259, 7.152], [7.708, 7.93, 18.541], [2.404, 7.611, 15.94], [7.181, 4.952, 16.533]]}, "structure_after_r2SCAN": {"cell_angstrom": [10.5, 10.5, 28.0], "elements": "O Si O O O Si Si Si Si O O Si O O Si O O Si O O O Si O O O O O Si Si Si O O O O O Si O Si O Si O O O Si Si O O O Si Si O O Si O Si O O O O O O Si O O Si O O O O O O Si Hf O O Hf O Hf O Hf O O Hf O Hf O O O O O Hf Hf Hf O O Hf O O O Hf O Hf O Hf O O O O Hf Hf Hf Hf O Hf O O O Hf O O O O O Hf O Hf O O O O Hf O O O O Hf O O O O O Hf O O Na Na Na O Li O O Na Li Na Na O", "tags": "000101101000011110101101111000110100010111000001100111101000011001010111222211211122221111112221221122221111221112222112212122111112211121222211111111111111", "positions_angstrom": [[9.705, 2.914, 5.27], [5.353, 4.503, 6.681], [2.316, 9.972, 5.795], [6.286, 3.243, 10.417], [0.91, 6.389, 7.611], [8.977, 5.723, 12.697], [9.367, 0.174, 11.36], [0.956, 6.766, 6.011], [2.407, 8.49, 10.744], [6.154, 0.969, 7.876], [7.594, 1.298, 5.708], [10.492, 2.656, 8.42], [0.578, 3.699, 7.325], [6.97, 8.108, 10.823], [4.875, 2.574, 10.936], [1.512, 7.514, 9.755], [2.319, 10.005, 10.05], [9.18, 1.547, 6.047], [5.541, 9.988, 9.877], [6.654, 5.392, 6.302], [1.354, 3.193, 11.424], [0.147, 8.272, 12.868], [1.204, 1.643, 8.798], [10.084, 6.861, 12.267], [6.216, 9.91, 12.589], [5.009, 1.595, 12.174], [9.615, 4.247, 12.361], [7.882, 5.614, 7.307], [3.874, 9.891, 6.331], [2.011, 6.292, 8.796], [7.952, 5.868, 11.394], [5.862, 5.896, 10.17], [5.508, 2.968, 6.164], [3.875, 8.015, 10.944], [10.183, 0.298, 5.697], [0.75, 9.684, 6.26], [4.953, 0.424, 5.629], [6.514, 6.636, 11.479], [9.308, 1.839, 7.645], [2.42, 4.41, 11.29], [10.222, 10.329, 10.033], [3.902, 3.789, 11.208], [0.666, 5.363, 5.188], [6.073, 1.426, 6.311], [3.725, 6.947, 6.494], [9.153, 5.271, 6.462], [5.13, 4.514, 8.302], [2.142, 5.01, 9.738], [10.245, 3.124, 11.402], [10.303, 4.247, 6.004], [4.221, 5.457, 6.036], [9.893, 3.289, 9.783], [1.081, 0.088, 9.239], [9.757, 1.649, 11.88], [6.305, 4.516, 9.431], [3.804, 10.355, 7.896], [5.34, 4.066, 14.228], [2.442, 7.147, 5.558], [4.506, 8.368, 6.256], [0.769, 9.697, 7.894], [0.193, 8.203, 5.794], [6.612, 9.687, 11.071], [7.866, 0.142, 10.759], [7.91, 7.113, 7.958], [4.909, 0.551, 8.845], [1.572, 8.656, 12.132], [7.689, 4.542, 8.528], [4.285, 1.782, 9.632], [3.37, 6.848, 8.09], [9.584, 9.482, 12.41], [8.164, 6.01, 14.025], [5.404, 0.598, 13.412], [0.174, 6.77, 22.062], [0.166, 2.768, 20.494], [0.174, 5.294, 20.678], [3.672, 1.516, 22.074], [3.839, 3.941, 16.491], [0.409, 10.378, 17.79], [1.924, 5.62, 22.494], [0.32, 3.049, 18.302], [1.901, 4.196, 18.924], [6.24, 1.339, 14.562], [5.422, 4.18, 20.968], [5.424, 0.368, 22.501], [0.171, 1.513, 22.074], [7.17, 10.547, 20.68], [6.267, 8.136, 15.537], [1.176, 0.402, 16.0], [0.392, 8.31, 14.399], [2.005, 6.633, 18.051], [3.445, 4.455, 14.318], [2.363, 1.99, 16.288], [7.173, 6.769, 22.065], [3.669, 8.017, 20.487], [0.172, 10.548, 20.673], [6.06, 6.275, 14.876], [1.921, 2.81, 22.449], [7.168, 2.77, 20.489], [4.299, 10.211, 14.172], [7.731, 0.92, 18.437], [5.425, 8.06, 22.442], [7.172, 1.518, 22.073], [3.673, 10.545, 20.686], [1.922, 4.178, 20.973], [4.007, 6.308, 14.926], [4.429, 1.367, 16.536], [2.74, 2.584, 14.383], [5.227, 9.426, 18.697], [5.422, 9.431, 20.97], [8.921, 9.434, 20.959], [5.685, 2.867, 15.965], [7.344, 4.748, 18.184], [7.033, 10.438, 16.973], [3.673, 6.764, 22.069], [1.916, 8.062, 22.44], [8.915, 2.814, 22.45], [7.168, 8.019, 20.48], [0.09, 7.193, 18.528], [1.779, 9.253, 18.873], [8.923, 5.625, 22.492], [3.672, 5.293, 20.679], [9.531, 1.456, 17.808], [8.923, 8.065, 22.43], [3.608, 8.311, 18.359], [3.669, 2.766, 20.489], [1.921, 9.431, 20.965], [0.984, 3.427, 16.496], [4.666, 6.696, 17.95], [8.744, 6.395, 18.172], [9.016, 3.922, 18.865], [5.229, 9.924, 16.149], [8.924, 0.37, 22.49], [5.423, 5.618, 22.493], [8.95, 9.756, 18.882], [3.534, 9.014, 16.505], [3.618, 5.058, 18.203], [1.918, 0.368, 22.493], [5.442, 4.373, 18.878], [7.172, 5.297, 20.677], [0.175, 8.019, 20.476], [5.419, 2.811, 22.444], [8.92, 4.182, 20.973], [-0.029, 8.454, 17.103], [7.025, 2.691, 17.461], [1.984, 10.187, 14.144], [8.824, 8.327, 15.511], [3.947, 7.951, 13.244], [1.63, 1.496, 18.252], [8.414, 7.002, 9.882], [5.761, 6.679, 12.831], [2.452, 5.283, 12.62], [5.166, 7.817, 9.158], [9.385, 8.175, 7.675], [7.14, 8.166, 18.201], [1.882, 7.536, 15.83], [6.643, 4.977, 16.323]]}, "run_times": ["melt and quench of 2 cells with the learned potential PET-MAD, 64 runs (156 atoms): 2,071 to 7,393 s each on 4 vCPUs (AMD EPYC, Intel Xeon).", "r²SCAN relaxation, 126 runs (156 atoms): 105 to 1,042 s each on 16 vCPUs (AMD EPYC, Intel Xeon).", "HSE06 single point, 4 runs (156 atoms): 309 to 415 s each on 16 vCPUs (AMD EPYC)."]}